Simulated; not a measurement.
{"formula": "Bi2PtO4", "space_group": "P4/ncc", "property": "Bader charges", "method": {"name": "r²SCAN, with Bader's analysis of the density", "program": "our DFT code", "known_error": "In our tests on over 100 crystals, our DFT code's and VASP's mean charges of an element differed by 0.01 e in the median, and by about 0.3 e at most, in perchlorates, where our DFT code's match a calculation with all the electrons."}, "notes": ["A Bader charge is not an oxidation state: in a salt it's usually smaller, and in an alloy it also counts how the atoms share the space.", "Our own script averages the atoms' charges, and gives any maximum of the density on a bond between two like atoms of a non-metal or metalloid to those atoms.", "Electrons between the atoms, as in an electride, count as an atom's unless the density has a maximum there.", "The values leave out spin–orbit coupling."], "structure": {"origin_choice": 2, "cell": {"a": 8.732, "c": 5.926}, "sites": [["Bi", "8f", 0.0791, 0.9209, 0.25], ["Pt", "4c", 0.25, 0.25, 0.0816], ["O", "16g", 0.0456, 0.1386, 0.0867]], "relaxed_in": "r²SCAN", "starting_structure": "a calculated one from the Open Quantum Materials Database"}, "values": {"mean_charges_e": {"Bi": 1.84, "Pt": 0.87, "O": -1.14}, "mean_basin_volumes_Å3": {"Bi": 22.2, "Pt": 16.4, "O": 13.0}}, "ground_state": {"method": "r²SCAN", "program": "our DFT code", "energy_above_hull_meV_per_atom": 27, "magnetic_order": "none"}, "run_times": {"this_property": ["Our DFT code, r²SCAN single point with Bader charges (28 atoms, 192 k-points): 20 s on 16 vCPUs (AMD EPYC)."]}}